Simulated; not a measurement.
{"formula": "KH2PO3S", "space_group": "Cm", "property": "lattice thermal conductivity", "of": {"temperature_K": 300}, "method": {"name": "the phonons' Boltzmann equation with three-phonon, four-phonon and isotope scattering, and wave-like tunnelling between branches, on forces from r²SCAN", "program": "The DFT code, phono3py 4.13 and FourPhonon 1.3, with our own scripts for the force constants", "known_error": "In our test of r²SCAN near 300 K on 7 crystals with such strongly damped phonons, it was typically a factor of 1.4 from the measured value, and mostly too low. None of those was a metal or a magnet, or held hydrogen."}, "notes": ["The conductivity is a mean over directions, for the perfect lattice as it is at 0 K, whether or not that survives to this temperature.", "The force constants were fitted to the forces in 178 randomly displaced supercells, with Born charges found by perturbation theory with r²SCAN.", "The strongest bonds set the cubic forces' share, which says little of a loosely held atom.", "The carriers' medians are weighted by the heat that each mode carries, and that of the free path needn't be the product of the other two. These medians follow whichever modes still carry the heat, so more scattering can raise them.", "Branches are counted from the lowest at each wavevector.", "The phonons' mesh has 1,458 wavevectors, and a listed mode's share of the heat is that of all its equivalent wavevectors together. The modes nearest Γ also stand for the longer waves that the mesh misses, so their shares, and those of the lowest frequencies, depend on the mesh. The four-phonon rates are sampled at random, so the lifetime and share of a mode that is scattered mostly that way can be far off.", "Tunnelling between branches is in the conductivity, and is left out of the shares of the heat and of the medians.", "The grains' walls are taken to scatter every phonon. The values by axis within one grain have the bulk crystal's tunnelling.", "Hydrogen's zero-point motion is large, and its effect on the force constants is left out. In our test, r²SCAN gave LiH 1.5 times its measured conductivity, and NaH 3 times a pressed pellet's.", "An element's sites are numbered in the order in which the structure lists them.", "Wavevectors q are in the reciprocal axes of the conventional cell.", "The remaining notes are on the crystal's structure and ground state.", "The gap in r²SCAN is typically 20 to 30% too narrow, by our tests."], "caution": "Some of these results are doubtful; see the notes after them.", "structure": {"cell": {"a": 6.51, "b": 6.311, "c": 5.925, "beta": 109.51}, "sites": [["K", "2a", 0, 0, 0], ["H", "4b", 0.1734, 0.1906, 0.5808], ["P", "2a", 0.5003, 0, 0.5001], ["O", "2a", 0.2612, 0, 0.4854], ["O", "4b", 0.1133, 0.305, 0.6627], ["S", "2a", 0.5461, 0, 0.1871]], "relaxed_in": "r²SCAN", "starting_structure": "a measured one from the Crystallography Open Database"}, "values": {"conductivity_W_per_m_K": 1.4, "conductivity_by_axis_W_per_m_K": {"a": 1.4, "b": 1.8, "c": 0.94}, "isotopically_pure_conductivity_W_per_m_K": 1.4, "conductivity_in_100_nm_grains_W_per_m_K": 1.2, "conductivity_by_axis_within_one_100_nm_grain_W_per_m_K": {"a": 1.2, "b": 1.6, "c": 0.84}, "frequency_below_which_heat_is_carried_in_100_nm_grains_cm-1": {"50%": 67, "90%": 335}, "percent_of_heat_by_the_lowest_three_branches_in_100_nm_grains": 63, "lattice_thermal_diffusivity_mm2_per_s": 0.8, "isochoric_heat_capacity_MJ_per_m3_K": 1.7, "heat_carriers": {"median_free_path_nm": 4.3, "median_speed_km_per_s": 2.4, "median_lifetime_ps": 2.1, "percent_of_heat_capacity_that_carries_half_the_heat": 2.7}, "frequency_below_which_heat_is_carried_cm-1": {"50%": 62, "90%": 327}, "percent_of_heat_by_frequency_cm-1": {"0 to 50": 38, "50 to 100": 31, "100 to 150": 7, "150 to 200": 5, "200 to 250": 7, "250 to 300": 0, "300 to 350": 5, "350 to 400": 1, "400 to 450": 1, "450 to 500": 3, "over 500": 3}, "percent_of_heat_by_branch": {"1": 19, "2": 23, "3": 24, "4": 3, "5": 3, "6": 2, "7 to 24": 25}, "modes_that_carry_the_most_heat": [{"branch": 3, "at": "q = (1/9, 1/9, 0)", "equivalent_wavevectors": 4, "frequency_cm-1": 44, "speed_km_per_s": 4.6, "lifetime_ps": 8.8, "percent_of_heat": 2.7}, {"branch": 3, "at": "q = (0, 0, 1/9)", "equivalent_wavevectors": 2, "frequency_cm-1": 29, "speed_km_per_s": 4.3, "lifetime_ps": 14, "percent_of_heat": 2.2}, {"branch": 2, "at": "q = (1/9, 0, 0)", "equivalent_wavevectors": 2, "frequency_cm-1": 22, "speed_km_per_s": 3.4, "lifetime_ps": 18, "percent_of_heat": 1.7}, {"branch": 3, "at": "q = (0, 1/9, 0)", "equivalent_wavevectors": 2, "frequency_cm-1": 30, "speed_km_per_s": 4.9, "lifetime_ps": 7.6, "percent_of_heat": 1.5}, {"branch": 2, "at": "q = (0, 1/9, 0)", "equivalent_wavevectors": 2, "frequency_cm-1": 21, "speed_km_per_s": 3.5, "lifetime_ps": 12, "percent_of_heat": 1.3}, {"branch": 2, "at": "q = (1/9, 1/9, −1/9)", "equivalent_wavevectors": 4, "frequency_cm-1": 25, "speed_km_per_s": 2.7, "lifetime_ps": 12, "percent_of_heat": 1.2}, {"branch": 3, "at": "q = (0, 1/9, 1/9)", "equivalent_wavevectors": 4, "frequency_cm-1": 39, "speed_km_per_s": 4.3, "lifetime_ps": 4.0, "percent_of_heat": 1.1}, {"branch": 1, "at": "q = (1/9, 0, −1/9)", "equivalent_wavevectors": 2, "frequency_cm-1": 15, "speed_km_per_s": 2.3, "lifetime_ps": 23, "percent_of_heat": 1.1}], "heat_capacity_weighted_anharmonic_linewidth_percent_of_frequency": 5.1, "that_linewidth_without_four_phonon_scattering_percent": 3.0, "cubic_forces_at_classical_thermal_displacements_percent_of_harmonic": 17, "four_phonon_percent_of_heat_carrying_phonons_scattering": 26, "tunnelling_percent_of_conductivity": 21}, "ground_state": {"method": "r²SCAN", "program": "dft", "energy_above_hull_meV_per_atom": 0, "magnetic_order": "none"}, "notes_on_the_results": {"notes": ["The conductivity would be 35% higher without four-phonon scattering, and unchanged in the relaxation-time approximation.", "Our own correction for the longest sound waves, which phono3py's mesh samples poorly, gives 8% of the conductivity.", "Tunnelling isn't calculated again for the mean values without four-phonon scattering, with one isotope of each element and in grains, but is held at 0.29 W/(m K).", "By the fitted force constants, the lowest optical mode at Γ is 88 cm⁻¹, with 71% of its kinetic energy on K and 14% on O (11% on O2); and the lowest mode of the waves that double the cell, at q = (0, 0, 1/2), is 54 cm⁻¹, moving the atoms mostly along b, with 31% of its kinetic energy on O (20% on O2 and 11% on O1), 28% on S, 21% on P and 19% on K.", "At 300 K its phonons are strongly damped. Heat then also shifts their frequencies, which is left out, and can change the value by a third or more.", "The widths and the four-phonon share may be too high, and the conductivity too low, since the crystal has stiff bonds, with phonons up to 2861 cm⁻¹, and where such bonds swing, as in a molecular ion, this method can overstate four-phonon scattering.", "A separate calculation of its harmonic spectrum, by frozen waves, found no imaginary mode at its own wavevectors."]}, "run_times": {"this_property": ["Drawing of randomly displaced supercells: 1 s on 4 vCPUs (Intel Xeon).", "r²SCAN single point, 182 runs: from 6 s (24 atoms, 2×2×2 k-mesh) to 21 s (40 atoms, 2×2×2 k-mesh) on 4 vCPUs (AMD EPYC), summing to 36 min.", "r²SCAN DFPT permittivity and Born charges with their ground state (8 atoms, 100 k-points, further k-points of its own for the field's response): 7 s on 16 vCPUs (AMD EPYC).", "phono3py and FourPhonon, phonon Boltzmann transport with three-phonon scattering and randomly sampled four-phonon processes, after a fit of force constants to given forces (8 atoms, 1,458 three-phonon q-points): 6.5 min on 16 vCPUs (AMD EPYC).", "Together these used 4.2 vCPU-hours."]}}